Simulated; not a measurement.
{"series": "Exchange of hydroxide, oxide or water for Cl⁻, and a proton, to give V(V) with n × chloride, at a net charge of +1", "what_changes": "the number of ligands, n", "about": "These values are gathered from the members' own records, and the series may have further members that aren't given here. A pair of members is compared in the methods that have both. The methods disagree on it if two put it in opposite orders, each by more than any stated margin, and it's otherwise too close to tell if one is within that margin. Signs are counted likewise. A percentage is null where the mean size is within the margin. Agreement between methods doesn't show that they're right.", "quantities": [{"quantity": "log₁₀ K of exchange, with 12 outer waters", "methods_and_checks": ["Single points in def2-TZVPD and SMD water, with any CCSD(T) in a local approximation (DLPNO) and near its basis limit, on B3LYP-D4's structures and vibrations of the lowest forms that a learned potential proposed, at 25 °C. Any CCSD(T) has ωB97M-V's outer waters. All methods share their arrangements, which scatter by about 6 kJ/mol a solute, so small differences between members may be chance. We found too few measured constants of this sort to check it. As a rough guide, this is the check of our binding constants. Against 553 binding constants that were measured, or follow from measured constants, ωB97M-V's values with 12 outer waters were 2.5 powers of ten off on average (50% of their mean size), with a mean error of +1.8.", "The local approximation can err more for a metal's oxo ions than for other species. On seven such reactions it was within 0.04 eV of canonical CCSD(T) for four, and off by 1.0, 2.2 and 2.3 powers of ten for the rest, the last being for HMnO₄'s pKa with no outer waters, which it puts at −2.0 against the canonical −4.3 (about 50% off)."], "members": [{"member": "n = 1", "note": "[VO₂(H₂O)₄]⁺ + Cl⁻ + H⁺ ⇌ [VOCl(OH)(H₂O)₃]⁺ + H₂O.", "ωB97M-V": -5.2, "PBE0-D3(BJ)": -5.3, "r²SCAN-D4": -5.9}, {"member": "n = 2", "note": "[VOCl(OH)(H₂O)₃]⁺ + Cl⁻ + H⁺ ⇌ [VOCl₂(H₂O)₃]⁺ + H₂O.", "ωB97M-V": -6.6, "PBE0-D3(BJ)": -7.2, "r²SCAN-D4": -7.5, "CCSD(T)": -3.5}]}, {"quantity": "log₁₀ K of exchange, with no outer waters", "methods_and_checks": ["Single points in def2-TZVPD and SMD water, with any CCSD(T) in a local approximation (DLPNO) and near its basis limit, on B3LYP-D4's structures and vibrations of the lowest forms that a learned potential proposed, at 25 °C. Each species' form was chosen by ωB97M-V, allowing for outer waters, and so needn't be its lowest without them, or in another method. We found too few measured constants of this sort to check it. As a rough guide, this is the check of our binding constants. Against 553 binding constants that were measured, or follow from measured constants, ωB97M-V's values with no outer waters were 9.3 powers of ten off on average (185% of their mean size), with a mean error of +9.3.", "The local approximation can err more for a metal's oxo ions than for other species. On seven such reactions it was within 0.04 eV of canonical CCSD(T) for four, and off by 1.0, 2.2 and 2.3 powers of ten for the rest, the last being for HMnO₄'s pKa with no outer waters, which it puts at −2.0 against the canonical −4.3 (about 50% off)."], "members": [{"member": "n = 1", "note": "[VO₂(H₂O)₄]⁺ + Cl⁻ + H⁺ ⇌ [VOCl(OH)(H₂O)₃]⁺ + H₂O.", "ωB97M-V": 0.7, "PBE0-D3(BJ)": 4.7, "r²SCAN-D4": 4.3, "LC-ωPBE-D3(BJ)": 3.6}, {"member": "n = 2", "note": "[VOCl(OH)(H₂O)₃]⁺ + Cl⁻ + H⁺ ⇌ [VOCl₂(H₂O)₃]⁺ + H₂O.", "ωB97M-V": -3.8, "PBE0-D3(BJ)": 0.2, "r²SCAN-D4": -1.2, "LC-ωPBE-D3(BJ)": -1.0, "CCSD(T)": 1.0}]}, {"quantity": "the product's shortest bond from the centre to that ligand, in Å", "methods_and_checks": ["B3LYP-D4 in C-PCM water, with no outer waters. Each species' form was chosen by ωB97M-V, allowing for outer waters, and so needn't be its lowest without them, or in another method."], "members": [{"member": "n = 1", "note": "In [VOCl(OH)(H₂O)₃]⁺.", "B3LYP-D4": 2.244}, {"member": "n = 2", "note": "In [VOCl₂(H₂O)₃]⁺.", "B3LYP-D4": 2.209}]}]}